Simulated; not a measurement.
{"formula": "BaCuGa3", "space_group": "Cmcm", "property": "plasma frequency and Fermi velocity", "method": {"name": "r²SCAN", "program": "The DFT code and BoltzTraP2 26.3.1", "known_error": "In our tests on 28 metals, its plasma frequencies missed the measured ones by 13% in the median and were mostly too high, most of all in the magnets Fe and FeSn, at 1.7 and 2.6 times the measured."}, "notes": ["BoltzTraP2 interpolated the bands from 1141 irreducible k-points. The sums over the Fermi surface are at 300 K, without spin–orbit coupling. The plasma frequency is Drude's, unscreened. All electrons are taken to have one mean free path λ, which isn't calculated. Correlations that make electrons heavier are left out."], "structure": {"cell": {"a": 6.392, "b": 10.752, "c": 6.179}, "sites": [["Ba", "4c", 0, 0.243, 0.25], ["Cu", "4c", 0, 0.8876, 0.25], ["Ga", "4c", 0, 0.6436, 0.25], ["Ga", "8e", 0.2577, 0, 0]], "relaxed_in": "r²SCAN", "starting_structure": "a calculated one from the Alexandria database"}, "values": {"plasma_frequency_eV": 4.94, "rms_fermi_velocity_1e5_m_per_s": 7.5, "resistivity_times_mean_free_path_1e-16_ohm_m2": 15.9, "lowest_plasma_frequency_eV": 4.38, "highest_plasma_frequency_eV": 5.58, "resistivity_times_mean_free_path_along_best_axis_1e-16_ohm_m2": 12.7, "resistivity_times_mean_free_path_along_worst_axis_1e-16_ohm_m2": 19.9}, "ground_state": {"method": "r²SCAN", "program": "dft", "energy_above_hull_meV_per_atom": 42, "magnetic_order": "none"}, "notes_on_the_results": {"notes": ["The plasma frequency is 5.58 eV along c, 4.79 along a and 4.38 along b, with a root mean square of 4.94. On their own k-mesh, these sums have 0.35 states per eV and atom at the Fermi level.", "The resistivity times λ is 12.7 × 10⁻¹⁶ Ω m² along c, 17.0 along a and 19.9 along b, with a harmonic mean of 15.9."]}, "run_times": {"this_property": ["r²SCAN single point with band energies, 7 runs (10 atoms, 240 k-points): from 9 s (bands at 72 k-points) to 34 s (bands at 1,141 k-points) on 16 vCPUs (AMD EPYC), summing to 2.2 min.", "BoltzTraP2, band interpolation and Boltzmann transport, 4 runs (10 atoms, 6 bands): from 6 s (72 irreducible k-points) to 12 s (1,141 irreducible k-points) on 4 vCPUs (AMD EPYC), summing to 33 s.", "Together these used 38 vCPU-minutes."]}}